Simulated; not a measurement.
{"formula": "HoB2", "space_group": "P6/mmm", "property": "electric field gradients and quadrupole couplings", "method": {"name": "r²SCAN", "program": "our DFT code", "known_error": "In our tests on 74 crystals, 83 quadrupole couplings of various elements lay typically 10% from the measured ones, and within 25% four times in five, though small ones can be far off."}, "notes": ["The gradients are for atoms at rest. Vzz is the tensor's principal value of largest size. A coupling is the size of eQVzz/h, for the isotope's tabulated quadrupole moment Q (Stone, IAEA, INDC(NDS)-0833, 2021).", "In our tests on five metals of lanthanides with 4f in the core, each relaxed in both codes, our DFT code's and VASP's gradients at atoms other than the lanthanide and Pt differed by up to a quarter, and small ones and their asymmetries by more.", "Any hyperfine field from the 4f moments of Ho is left out.", "The remaining notes are on the crystal's structure and ground state.", "Ho is calculated as trivalent, with its 4f electrons held in the core, so their moment and levels are left out. Its PAW file is pslibrary's, regenerated with an added f projector that was set by agreement with VASP."], "structure": {"cell": {"a": 3.278, "c": 3.828}, "sites": [["Ho", "1a", 0, 0, 0], ["B", "2d", "1/3", "2/3", 0.5]], "relaxed_in": "r²SCAN", "starting_structure": "a measured one from the Crystallography Open Database"}, "values": {"sites": {"Ho": {"Vzz_1e21_V_per_m2": null}, "B": {"Vzz_1e21_V_per_m2": 0.33, "asymmetry": 0.0, "Vzz_axis": "along c", "isotope": "11B", "quadrupole_coupling_size_MHz": 0.328, "highest_NQR_line_MHz": 0.164}}}, "ground_state": {"method": "r²SCAN", "program": "our DFT code", "energy_above_hull_meV_per_atom": 0, "magnetic_order_without_4f_moments": "none"}, "notes_on_the_results": {"notes": ["In 10²¹ V/m², Vzz comes out as −0.71 (asymmetry 0.00) at Ho. That isn't given as a value, since the 4f electrons are frozen as a round shell, which leaves out their own gradient.", "By Löwdin's projections, B's p orbital along the axis of Vzz holds 0.87 electrons, and the two across it 0.83 each on average. These counts move charge from anions to cations, so they compare only between sites with like neighbours, and to about 0.03 electron. In our tests an imbalance of under 0.2 electron followed the gradient poorly."]}, "run_times": {"this_property": ["Our DFT code, r²SCAN single point with electric field gradients (3 atoms, 33,524 k-points): 6 s on 16 vCPUs (AMD EPYC).", "Our DFT code, r²SCAN single point with electric field gradients (3 atoms, 13,125 k-points): 6 s on 4 vCPUs (AMD EPYC).", "Our DFT code, r²SCAN single point (3 atoms, 6,800 k-points): 4 s on 4 vCPUs (AMD EPYC).", "Together these used 2.3 vCPU-minutes."]}}